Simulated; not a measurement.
{"material": "Al0.67Sc0.33N with La on 8.33% of the cation sites, as a (0001) film at 0% biaxial strain", "wanted": "its permittivity, stiffness and piezoelectric constants", "series": ["Wurtzites with 4 La on cation sites, in a cell of 48 formula units, as a film at 0% strain: the host changes", "Al0.67Sc0.33N with 4 X on cation sites, in a cell of 48 formula units, as a film at 0% strain: the element X changes", "Al0.67Sc0.33N with n La on cation sites, in a cell of 48 formula units, as a film at 0% strain: the number n changes", "Al0.67Sc0.33N with 4 La on cation sites, in a cell of 48 formula units, as a film: the strain changes"], "method": "Plane-wave PAW DFT in our DFT code, at 0 K, in a neutral periodic cell of 48 formula units, Al28Sc16La4N48, with a smooth cutoff centred at 570 eV (510 in HSE06). Structures were searched with the learned potential PET-MAD, and relaxed on the forces of r²SCAN+rVV10. The cations are in one fixed quasi-random arrangement. The film is a bulk cell with no surfaces, whose plane is held at this strain from the same composition's stress-free wurtzite phase (positive is tensile). Its height is free. Values in r²SCAN, PBEsol and LDA are each relaxed again in that functional, on its own lattice. Gaps are between the last filled and the first empty level on four k-points that include Γ, after a search for lower electronic states, and HSE06's are on the r²SCAN+rVV10 structures. Optical permittivities and Born charges are by perturbation theory, on k-points that our DFT code refines. The ions' harmonic response, the stiffness and the Berry phases are by finite differences on the k-point (¼, ¼, ¼).", "definitions": "Permittivities are relative and at fixed strain, stiffnesses are at fixed field, and piezoelectric constants are the proper ones. All are those of one domain, with no part from moving walls, hopping defects or a change of phase. Axis 3 is c, from a cation to the anion that it bonds along c, and the tensors are averaged about it. d33f = e33/C33 and e31f = e31 − e33·C13/C33 are a clamped film's, kt² = e33²/(e33² + ε₀·ε33·C33), and the sound speed is the longitudinal one at open circuit. Stiffnesses are the slopes of the stress in the strained state, and C13 is that of σ3. The effective polar frequency is that at which one vibration with all the Born charges' strength would give the ions' part of the permittivity. The shifts are means along axis 3, for a field or a strain along it, and linearity is tested only there. Coordinations are Hoppe's effective ones.", "known_errors": ["Mean errors of r²SCAN+rVV10 against measurements at room temperature, with marks that were set beforehand: undoped wurtzites' stiffness, 5% on 15 values (mark 10%); undoped wurtzites' piezoelectric constants, 17% on 6 values (mark 20%); undoped wurtzites' static permittivity, 8% on 5 values (mark 15%); AlScN's stiffness, 5% on 14 values (mark 10%) and 8% on 6 changes with doping (mark 50%); AlScN's piezoelectric constants e, 10% on 11 values (mark 20%) and 22% on 2 changes with doping (mark 50%); AlScN's piezoelectric constants d, 13% on 7 values (mark 30%); d33 in wurtzite alloys other than AlScN, 57% on 4 values (mark 30%), which misses; their gain in d33, 37% on 6 changes with doping (mark 50%); AlN alloys' coupling, 36% on 7 values (mark 30%) and 65% on 2 changes with doping (mark 50%), which misses; AlN alloys' sound speed, 6% on 5 values (mark 7%) and 20% on 3 changes with doping (mark 50%); AlN alloys' static permittivity, 19% on 8 values (mark 20%); wurtzites' optical permittivity, 12% on 11 values (mark 10%) and 37% on 5 changes with doping (mark 50%), which misses.", "For AlN and its alloys alone, the sizes were off by these amounts: static permittivity −35 to +15% (9 values); constants e −13 to +24% (14 values); constants d −22 to +28% (9 values); coupling −4 to +94% (7 values); stiffness −16 to +14% (19 values); optical permittivity −6 to −3% (3 values).", "Most alloys' measured values are films' or resonators', and laboratories differ by up to about half, so that error may not all be the method's. Strained films, GaN's piezoelectric constants and hosts other than AlN, GaN and ZnO weren't checked against measurements.", "Against denser k-meshes, in three alloys, the semilocal permittivities, stiffnesses and e33 moved by 0.2% at most, and the shears' e by under 2%.", "In 8 polar cells VASP, along our DFT code's patterns of shifts, differed on average by 12.6% in the ions' part of ε33, 1.2% in e33 and 0.3% in C33.", "In 12 nitride alloys, the standard deviation between two or three quasi-random arrangements was 0 to 8% in e33, 1 to 12% in d33f and 0 to 5% in ε33."], "phases": {"wurtzite": {"static_permittivity_33": {"r²SCAN+rVV10": 15.11, "r²SCAN": 15.14, "PBEsol": 16.21, "LDA": 16.01}, "static_permittivity_11": {"r²SCAN+rVV10": 11.27, "r²SCAN": 11.3, "PBEsol": 11.91, "LDA": 11.75}, "optical_permittivity_33": {"r²SCAN+rVV10": 5.58, "r²SCAN": 5.55, "PBEsol": 6.15, "LDA": 6.11}, "optical_permittivity_11": {"r²SCAN+rVV10": 5.46, "r²SCAN": 5.43, "PBEsol": 5.98, "LDA": 5.96}, "e33_C_per_m2": {"r²SCAN+rVV10": 2.4, "r²SCAN": 2.32, "PBEsol": 2.55, "LDA": 2.66}, "e31_C_per_m2": {"r²SCAN+rVV10": -0.63, "r²SCAN": -0.6, "PBEsol": -0.65, "LDA": -0.68}, "e15_C_per_m2": {"r²SCAN+rVV10": -0.43, "r²SCAN": -0.41, "PBEsol": -0.44, "LDA": -0.46}, "d33f_pm_per_V": {"r²SCAN+rVV10": 11.22, "r²SCAN": 10.92, "PBEsol": 13.16, "LDA": 13.11}, "e31f_C_per_m2": {"r²SCAN+rVV10": -1.99, "r²SCAN": -1.9, "PBEsol": -2.23, "LDA": -2.35}, "thickness_coupling_kt2_percent": {"r²SCAN+rVV10": 16.7, "r²SCAN": 15.9, "PBEsol": 18.9, "LDA": 19.7}, "C33_GPa": {"r²SCAN+rVV10": 213, "r²SCAN": 213, "PBEsol": 193, "LDA": 203}, "C11_GPa": {"r²SCAN+rVV10": 254, "r²SCAN": 254, "PBEsol": 241, "LDA": 252}, "C12_GPa": {"r²SCAN+rVV10": 139, "r²SCAN": 135, "PBEsol": 135, "LDA": 143}, "C13_GPa": {"r²SCAN+rVV10": 121, "r²SCAN": 119, "PBEsol": 120, "LDA": 128}, "C44_GPa": {"r²SCAN+rVV10": 81, "r²SCAN": 81, "PBEsol": 77, "LDA": 79}, "sound_speed_along_c_km_per_s": {"r²SCAN+rVV10": 8.19, "r²SCAN": 8.16, "PBEsol": 7.89, "LDA": 8.01}, "gap_eV": {"r²SCAN+rVV10": 2.98, "r²SCAN": 3.0, "PBEsol": 2.53, "LDA": 2.55, "HSE06": 3.81}, "lattice_constants_A": {"r²SCAN+rVV10": [3.329, 5.099], "r²SCAN": [3.334, 5.114], "PBEsol": [3.333, 5.075], "LDA": [3.308, 5.024]}, "what_explains_them_in_r²SCAN+rVV10": {"c_over_a": 1.531, "mean_u": 0.3964, "least_and_most_buckling_of_a_column_A": [0.2, 0.69], "volume_per_cation_site_A3": 24.47, "density_g_per_cm3": 3.821, "by_element": {"Al": {"coordination": 4.0, "bond_A": 1.918, "bader_charge_e": 2.49, "born_charge_11_33_e": [2.67, 2.74], "shift_against_N_pm_per_MV_per_cm": 0.31, "shift_against_N_pm_per_percent_of_strain": 1.02}, "Sc": {"coordination": 4.0, "bond_A": 2.095, "bader_charge_e": 1.87, "born_charge_11_33_e": [3.05, 3.33], "shift_against_N_pm_per_MV_per_cm": 0.55, "shift_against_N_pm_per_percent_of_strain": 2.21}, "La": {"coordination": 4.0, "bond_A": 2.339, "bader_charge_e": 1.79, "born_charge_11_33_e": [3.83, 3.77], "shift_against_N_pm_per_MV_per_cm": 0.45, "shift_against_N_pm_per_percent_of_strain": 1.42}, "N": {"coordination": 3.6, "bond_A": 1.971, "bader_charge_e": -2.22, "born_charge_11_33_e": [-2.9, -3.02]}}, "mean_stress_in_the_plane_GPa": 0.0, "effective_polar_frequency_11_33_per_cm": [539, 439], "ions'_part_of_the_permittivity_33": {"linear": 9.53, "between fields of ±1 MV/cm": 9.51}, "with_the_ions_clamped": {"e33_C_per_m2": -0.56, "C33_GPa": 348}, "ions'_part_of_e33_C_per_m2": {"linear": 2.96, "between strains of ±0.5%": 2.96}}}}, "changes": {"from": "Al0.67Sc0.33N with La on 8.33% of the cation sites, stress-free", "the wurtzite phase's static permittivity along c": {"r²SCAN+rVV10": 0.0, "r²SCAN": 0.0, "PBEsol": 0.0, "LDA": 0.0, "methods_agree_on_the_sign": "too close to tell"}, "the wurtzite phase's e33, in C/m²": {"r²SCAN+rVV10": 0.0, "r²SCAN": 0.0, "PBEsol": 0.0, "LDA": 0.01, "methods_agree_on_the_sign": "too close to tell"}, "the wurtzite phase's d33 with its plane clamped, in pm/V": {"r²SCAN+rVV10": -0.01, "r²SCAN": 0.0, "PBEsol": 0.0, "LDA": 0.02, "methods_agree_on_the_sign": "too close to tell"}, "the wurtzite phase's thickness coupling kt², in %": {"r²SCAN+rVV10": 0.0, "r²SCAN": 0.0, "PBEsol": 0.0, "LDA": 0.0, "methods_agree_on_the_sign": "too close to tell"}, "the wurtzite phase's C33, in GPa": {"r²SCAN+rVV10": 0, "r²SCAN": 0, "PBEsol": 0, "LDA": 0, "methods_agree_on_the_sign": "too close to tell"}}, "r²SCAN+rVV10_structure_of_the_wurtzite_phase": {"cell_A": [[9.988, 0.0, 0.0], [0.0, 11.533, 0.0], [0.0, 0.0, 10.197]], "fractional_positions": {"Al": "0.9977 0.0088 0.0000; 0.1616 0.2368 0.0161; 0.9968 0.1523 0.2538; 0.9942 0.9987 0.4990; 0.1553 0.2420 0.4967; 0.9969 0.1453 0.7482; 0.1639 0.9300 0.2509; 0.9976 0.4980 0.5139; 0.9959 0.6731 0.7513; 0.1613 0.9220 0.7512; 0.3374 0.1689 0.2632; 0.5091 0.4069 0.2736; 0.5106 0.2425 0.5009; 0.3332 0.4925 0.0264; 0.4988 0.7645 0.9992; 0.5090 0.9248 0.2553; 0.5092 0.7581 0.5019; 0.4986 0.9155 0.7432; 0.8365 0.2361 0.0123; 0.6652 0.1614 0.2561; 0.6714 0.9967 0.5022; 0.8342 0.2313 0.4991; 0.6713 0.1513 0.7443; 0.8256 0.9289 0.2520; 0.6736 0.5065 0.5017; 0.8330 0.7556 0.5199; 0.6661 0.6861 0.7403; 0.8358 0.9244 0.7454", "Sc": "0.1666 0.3997 0.2421; 0.9994 0.4959 0.0131; 0.1688 0.7588 0.9731; 0.1692 0.7559 0.5208; 0.3235 0.0012 0.0103; 0.4921 0.2505 0.9916; 0.3342 0.9959 0.4761; 0.3318 0.1515 0.7321; 0.5000 0.4173 0.7149; 0.3426 0.6820 0.2285; 0.3343 0.5052 0.4704; 0.3526 0.6701 0.7560; 0.6637 0.0033 0.9908; 0.8304 0.4020 0.2576; 0.8293 0.7695 0.9790; 0.6632 0.6800 0.2611", "La": "0.1834 0.4047 0.7626; 0.0012 0.6900 0.2564; 0.8282 0.3957 0.7468; 0.6458 0.5119 0.9987", "N": "0.9954 0.9973 0.1904; 0.1648 0.2193 0.2012; 0.9960 0.1580 0.4381; 0.1504 0.4066 0.4582; 0.0004 0.9898 0.6854; 0.1482 0.2187 0.6782; 0.0001 0.1688 0.9421; 0.1761 0.4032 0.0078; 0.9965 0.4938 0.2123; 0.1869 0.7854 0.1732; 0.9910 0.6648 0.4867; 0.1460 0.9191 0.4344; 0.0039 0.5175 0.7025; 0.1640 0.7567 0.7295; 0.9941 0.6662 0.9442; 0.1509 0.9364 0.9338; 0.3393 0.0065 0.2268; 0.5026 0.2494 0.2074; 0.3352 0.1808 0.4511; 0.5184 0.4069 0.4626; 0.3302 0.9783 0.6843; 0.5176 0.2341 0.6868; 0.3164 0.1682 0.9403; 0.4576 0.4133 0.9206; 0.3531 0.4910 0.2184; 0.5072 0.7755 0.1825; 0.3464 0.6880 0.4392; 0.5213 0.9132 0.4396; 0.3422 0.5169 0.6666; 0.5122 0.7640 0.6838; 0.3504 0.6538 0.9722; 0.4856 0.9151 0.9301; 0.6635 0.0069 0.1987; 0.8328 0.2236 0.1987; 0.6679 0.1586 0.4429; 0.8337 0.4075 0.4756; 0.6641 0.9926 0.6937; 0.8358 0.2028 0.6791; 0.6763 0.1749 0.9315; 0.8370 0.3956 0.9860; 0.6583 0.4991 0.2325; 0.8114 0.7792 0.1818; 0.6748 0.6736 0.4638; 0.8335 0.9162 0.4453; 0.6584 0.5277 0.6937; 0.8348 0.7616 0.7071; 0.6505 0.7000 0.9243; 0.8443 0.9413 0.9287"}}, "run_times": ["one phase's search with PET-MAD, and its r²SCAN+rVV10 relaxations in our DFT code, 2 runs (96 atoms): 187 to 285 s each on 8 vCPUs (AMD EPYC).", "one phase's r²SCAN+rVV10 relaxations in our DFT code as a clamped film, with starts and steps from PET-MAD (96 atoms): 366 s on 8 vCPUs (Intel Xeon).", "r²SCAN+rVV10 relaxations and responses to fields and strains, for 1 phase, in our DFT code (96 atoms): 1,175 s on 16 vCPUs (Intel Xeon 6975P-C).", "the phases relaxed again in r²SCAN, in our DFT code, with steps from PET-MAD (96 atoms): 216 s on 8 vCPUs (Intel Xeon).", "r²SCAN relaxations and responses to fields and strains, for 1 phase, in our DFT code (96 atoms): 856 s on 16 vCPUs (Intel Xeon 6975P-C).", "the phases relaxed again in PBEsol, in our DFT code, with steps from PET-MAD (96 atoms): 226 s on 8 vCPUs (Intel Xeon).", "PBEsol relaxations and responses to fields and strains, for 1 phase, in our DFT code (96 atoms): 692 s on 16 vCPUs (AMD EPYC 9755).", "the phases relaxed again in LDA, in our DFT code, with steps from PET-MAD (96 atoms): 200 s on 8 vCPUs (Intel Xeon).", "LDA relaxations and responses to fields and strains, for 1 phase, in our DFT code (96 atoms): 249 s on 16 vCPUs (AMD EPYC).", "HSE06 single points in our DFT code, with a search for lower electronic states (96 atoms): 239 s on 16 vCPUs (Intel Xeon)."]}